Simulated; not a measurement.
{"subject": "Diffusion of P along the coincidence interface of Cu(111) with two sheets of graphene", "series": ["Solutes and the host's own atoms diffusing along the coincidence interface of Cu(111) with two sheets of graphene, in which the moving element changes", "Diffusion of P along interfaces of Cu (fcc), in which the liner or cap changes"], "method": "Plane-wave PAW r²SCAN+rVV10, at a cutoff of 450 eV, with no spin–orbit coupling, zero-point energy, tunnelling or entropy. The periodic cell has 136 sites and one defect, 8.7 Å from its images. Its size is fixed, as are the atoms at its second interface, 15.5 Å away through the Cu and 6.6 Å on the other side. The sheets were kept from sliding as a whole. The perfect crystal's cell has 108 sites, and meshes that are about as dense. A learned potential proposed the defect's forms and the hops between them, some of several atoms at once, from 4.5 Å into the Cu, where heights are negative, to 1.0 Å beyond the interface. The guest wasn't tried on the sites of the C or inside that, where it may lie lower. An optimiser of ours then relaxed on r²SCAN+rVV10's forces the forms that might be lowest, and the forms and saddles of the lowest routes, aiming at 0.03 eV/Å, on 6 k-points and with a Gaussian smearing of 0.25 eV. Those runs had no spin. It passed by those of the host's hops that the potential, corrected by the case's DFT results, put about 0.3 eV or more under their route's top. Hops in which atoms pass from site to site in a ring round the cell were left out. Each relaxed hop was traced from end to end, in steps that move no atom by more than about 1 Å, so a short one may have no points but its ends and its top. No frequencies were calculated. Each energy is a single point on 36 k-points, with a search for lower electronic states, extrapolated from a smearing of 0.15 eV. There the program solves a few k-points and interpolates to the rest, and the search's trials take a coarser mesh. The other methods are such single points on r²SCAN+rVV10's deciding structures, on 36 k-points, scaled to their own volume of Cu: rev-vdW-DF2 (390 eV, lengths × 1.0138) and RPBE+D4 (390 eV, lengths × 0.998). Lengths, charges and moments are r²SCAN+rVV10's. A route is a chain of hops that carries P on without end, at least partly along the named direction, and its migration barrier is its highest point over that defect's lowest form. A guest and its vacancy or extra atom travel together, within about half the cell's width, so routes on which they part are left out. Each activation energy counts from the lowest state in its own cell, so where the interface binds the mover it can have a higher one than the crystal and still carry more. An activation energy adds the cost of forming that defect from the lowest state of P in the same cell, with the host's atoms taken from or given to the perfect crystal.", "known_errors": "In random cases without a gap, a second search, twice as hard and on another potential, changed the easiest direction's value by 0.03 eV on average (2% of the mean value), and by over 0.1 eV in 4 of 32, and the other direction's by 0.02 eV on average (1% of the mean value), and by over 0.1 eV in 3 of 32. In tests, mostly of metals' grain boundaries, a new search in a cell of about twice the area changed the easiest direction's value by 0.15 eV on average (8% of the mean value), and by over 0.1 eV in 7 of 12, and the other direction's by 0.13 eV on average (6% of the mean value), and by over 0.1 eV in 3 of 11. One ordered boundary or interface at 0 K isn't a real one, which is more disordered and has many routes.", "lab_check": "This sort missed its lab check, of activation energies along wires' interfaces. Differences between liners or caps were off by 0.39 eV, or 128% of their measured size. Real liners and caps are often amorphous, and ours are crystals.", "clean_interface": {"method": "r²SCAN+rVV10", "surface_cells_of_wire_and_partner": [12, 13], "angle_between_their_shortest_lattice_vectors_deg": 16.1, "wire_strain_percent": 0, "partner_principal_strains_percent": [-1.5, -1.5], "wire_thickness_A": 15.5, "partner_thickness_A": 6.6, "wire_atoms_in_a_full_layer": 12, "wire_atoms_added_at_the_interface": 0, "wires_outer_layers": [{"atoms": 12, "spacing_from_the_partners_first_layer_A": 3.26}], "pairs_across_the_interface": {"Cu-C": {"shortest_A": 3.28}}, "work_of_separation_J_m2": 0.49, "work_of_parting_one_layer_within_the_wire_J_m2": 3.25, "found_by": "learned potentials' searches over translations and the number of the wire's atoms, with the lowest forms relaxed in r²SCAN+rVV10. The orientation and termination were chosen, and the interface was kept sharp."}, "doubts": ["Some of these results are doubtful; see the notes after them."], "in_the_perfect_crystal": [{"defect": "P on a site", "searched": {"PET-MAD": {"starts": 5, "forms": 1}, "r²SCAN+rVV10": {"forms": 1}}, "forms": [{"form": "A", "P": {"neighbours_A": {"Cu": [2.51, 2.52, 2.52, 2.52, 2.52, 2.52, 2.52, 2.52, 2.52, 2.52, 2.52, 2.52]}, "next_atom_beyond_those_A": 3.59, "Voronoi_volume_A3": 11.3, "from_the_nearest_Cu_site_A": 0.0, "Bader_charge_e": -0.56}, "over_the_lowest_form_eV": {"r²SCAN+rVV10": 0.0}}], "lowest_form_over_the_lowest_state_of_P_here_eV": {"r²SCAN+rVV10": 0.0, "rev-vdW-DF2": 0.0, "RPBE+D4": 0.0}}, {"defect": "P in place of Cu, with one Cu vacancy", "searched": {"PET-MAD": {"starts": 20, "forms": 5, "paths": 9}, "r²SCAN+rVV10": {"forms": 1, "paths": 2}}, "forms": [{"form": "A", "P": {"neighbours_A": {"Cu": [2.46, 2.47, 2.47, 2.47, 2.5, 2.52, 2.52, 2.52, 2.52, 2.53, 2.53]}, "next_atom_beyond_those_A": 3.57, "Voronoi_volume_A3": 11.8, "from_the_nearest_Cu_site_A": 0.01, "Bader_charge_e": -0.56}, "emptiest_Cu_site_before_it_was_emptied": {"neighbours_A": {"Cu": [2.52, 2.52, 2.52, 2.52, 2.52, 2.52, 2.52, 2.52, 2.52, 2.52, 2.52, 2.52]}, "next_atom_beyond_those_A": 3.56, "Voronoi_volume_A3": 11.3}, "nearest_atom_to_that_site_now_A": 2.45, "P_to_that_A": 2.51, "over_the_lowest_form_eV": {"r²SCAN+rVV10": 0.0}}], "lowest_form_over_the_lowest_state_of_P_here_eV": {"r²SCAN+rVV10": 0.98, "rev-vdW-DF2": 0.88, "RPBE+D4": 1.46}, "main_hops": [{"hop": 1, "between_forms": ["A", "A"], "atoms_that_move_A": [["P", 2.49]], "P_at_the_top": {"neighbours_A": {"Cu": [2.24, 2.25, 2.25, 2.25]}, "next_atom_beyond_those_A": 2.72, "Voronoi_volume_A3": 13.9, "Bader_charge_e": -0.4}, "top_over_its_two_ends_eV": {"r²SCAN+rVV10": [0.62, 0.62]}, "top_over_the_lowest_form_eV": {"r²SCAN+rVV10": 0.62}}, {"hop": 2, "between_forms": ["A", "A"], "atoms_that_move_A": [["Cu", 2.4]], "Cu_at_the_top": {"neighbours_A": {"P": [2.25], "Cu": [2.33, 2.35, 2.36, 2.66, 2.67, 2.77, 2.78]}, "next_atom_beyond_those_A": 3.21, "Voronoi_volume_A3": 14.2, "Bader_charge_e": 0.15}, "top_over_its_two_ends_eV": {"r²SCAN+rVV10": [0.65, 0.65]}, "top_over_the_lowest_form_eV": {"r²SCAN+rVV10": 0.65}}], "lowest_route_in_any_direction": {"hops_in_a_repeat": 4, "repeat_A": 2.52, "highest_hop": 2, "migration_barrier_eV": {"r²SCAN+rVV10": 0.65, "rev-vdW-DF2": 0.57, "RPBE+D4": 0.66}}}, {"defect": "P as an interstitial, or on a site beside an interstitial Cu atom", "not_calculated": "The learned potential put this defect's forms, and any routes that it found, over 1 eV above another's."}], "at_the_interface": [{"defect": "P on a site", "searched": {"PET-MAD": {"starts": 24, "forms": 8}, "r²SCAN+rVV10": {"forms": 4}}, "forms": [{"form": "A", "P": {"height_A": -1.64, "neighbours_A": {"Cu": [2.49, 2.49, 2.49, 2.49, 2.5, 2.5, 2.5, 2.5, 2.5]}, "next_atom_beyond_those_A": 3.34, "Voronoi_volume_A3": 14.0, "from_the_nearest_Cu_site_A": 0.01, "Bader_charge_e": -0.6}, "over_the_lowest_form_eV": {"r²SCAN+rVV10": 0.0}}], "lowest_form_over_the_lowest_state_of_P_here_eV": {"r²SCAN+rVV10": 0.0, "rev-vdW-DF2": 0.0, "RPBE+D4": 0.0}}, {"defect": "P in place of Cu, with one Cu vacancy", "searched": {"PET-MAD": {"starts": 216, "forms": 184, "paths": 124}, "r²SCAN+rVV10": {"forms": 24, "paths": 9, "further_tops_looked_at": 7}}, "forms": [{"form": "A", "P": {"height_A": -1.66, "neighbours_A": {"Cu": [2.4, 2.43, 2.45, 2.45, 2.46, 2.5, 2.5, 2.5]}, "next_atom_beyond_those_A": 3.35, "Voronoi_volume_A3": 14.8, "from_the_nearest_Cu_site_A": 0.1, "Bader_charge_e": -0.61}, "emptiest_Cu_site_before_it_was_emptied": {"height_A": -1.63, "neighbours_A": {"Cu": [2.5, 2.5, 2.5, 2.52, 2.52, 2.52, 2.52, 2.52, 2.52]}, "next_atom_beyond_those_A": 3.43, "Voronoi_volume_A3": 14.2}, "nearest_atom_to_that_site_now_A": 2.42, "P_to_that_A": 2.61, "over_the_lowest_form_eV": {"r²SCAN+rVV10": 0.0}}, {"form": "B", "P": {"height_A": -1.67, "neighbours_A": {"Cu": [2.4, 2.43, 2.44, 2.45, 2.47, 2.49, 2.5, 2.51]}, "next_atom_beyond_those_A": 3.49, "Voronoi_volume_A3": 14.9, "from_the_nearest_Cu_site_A": 0.12, "Bader_charge_e": -0.61}, "emptiest_Cu_site_before_it_was_emptied": {"height_A": -1.63, "neighbours_A": {"Cu": [2.5, 2.5, 2.5, 2.52, 2.52, 2.52, 2.52, 2.52, 2.52]}, "next_atom_beyond_those_A": 3.28, "Voronoi_volume_A3": 14.2}, "nearest_atom_to_that_site_now_A": 2.43, "P_to_that_A": 2.62, "over_the_lowest_form_eV": {"r²SCAN+rVV10": 0.03}}], "lowest_form_over_the_lowest_state_of_P_here_eV": {"r²SCAN+rVV10": 0.7, "rev-vdW-DF2": 0.62, "RPBE+D4": 0.94}, "main_hops": [{"hop": 1, "between_forms": ["A", "B"], "atoms_that_move_A": [["P", 2.72]], "P_at_the_top": {"height_A": -1.73, "neighbours_A": {"Cu": [2.19, 2.25, 2.27, 2.52, 2.53]}, "next_atom_beyond_those_A": 3.24, "Voronoi_volume_A3": 17.6, "Bader_charge_e": -0.46}, "top_over_its_two_ends_eV": {"r²SCAN+rVV10": [0.78, 0.76]}, "top_over_the_lowest_form_eV": {"r²SCAN+rVV10": 0.78}}, {"hop": 2, "between_forms": ["one that isn't listed", "one that isn't listed"], "atoms_that_move_A": [["P", 2.72]], "P_at_the_top": {"height_A": -1.74, "neighbours_A": {"Cu": [2.18, 2.25, 2.27, 2.52, 2.52]}, "next_atom_beyond_those_A": 3.23, "Voronoi_volume_A3": 17.7, "Bader_charge_e": -0.46}, "top_over_the_lowest_form_eV": {"r²SCAN+rVV10": 0.79}}, {"hop": 3, "between_forms": ["one that isn't listed", "one that isn't listed"], "atoms_that_move_A": [["P", 2.67]], "P_at_the_top": {"height_A": -1.73, "neighbours_A": {"Cu": [2.19, 2.25, 2.27, 2.53, 2.53]}, "next_atom_beyond_those_A": 3.24, "Voronoi_volume_A3": 17.5, "Bader_charge_e": -0.46}, "top_over_the_lowest_form_eV": {"r²SCAN+rVV10": 0.79}}], "lowest_route_along_[-101]": {"hops_in_a_repeat": 14, "repeat_A": {"[-101]": 7.55, "[1-21]": 4.36}, "highest_hop": 3, "migration_barrier_eV": {"r²SCAN+rVV10": 0.79, "rev-vdW-DF2": 0.65, "RPBE+D4": 0.81}}, "lowest_route_along_[1-21]": {"hops_in_a_repeat": 14, "repeat_A": {"[-101]": 7.55, "[1-21]": 4.36}, "highest_hop": 3, "migration_barrier_eV": {"r²SCAN+rVV10": 0.79, "rev-vdW-DF2": 0.65, "RPBE+D4": 0.81}}}, {"defect": "P as an interstitial, or on a site beside an interstitial Cu atom", "searched": {"PET-MAD": {"starts": 158, "forms": 83, "paths": 415}, "r²SCAN+rVV10": {"forms": 26, "paths": 4, "further_tops_looked_at": 83}}, "forms": [{"form": "A", "P": {"height_A": -1.68, "neighbours_A": {"Cu": [2.47, 2.47, 2.48, 2.48, 2.48, 2.49, 2.49, 2.53, 2.55]}, "next_atom_beyond_those_A": 3.45, "Voronoi_volume_A3": 14.4, "from_the_nearest_Cu_site_A": 0.08, "Bader_charge_e": -0.6}, "Cu_atom_farthest_off_a_site": {"height_A": -0.07, "neighbours_A": {"C": [2.07, 2.07, 2.62, 2.64, 2.67, 2.69], "Cu": [2.3, 2.32, 2.32]}, "next_atom_beyond_those_A": 3.09, "Voronoi_volume_A3": 13.8, "from_the_nearest_Cu_site_A": 2.1}, "P_to_that_A": 4.21, "host_atoms_well_off_their_sites": 1, "over_the_lowest_form_eV": {"r²SCAN+rVV10": 0.0}}, {"form": "B", "P": {"height_A": -1.68, "neighbours_A": {"Cu": [2.47, 2.48, 2.49, 2.49, 2.49, 2.5, 2.51, 2.51, 2.54]}, "next_atom_beyond_those_A": 3.45, "Voronoi_volume_A3": 14.4, "from_the_nearest_Cu_site_A": 0.06, "Bader_charge_e": -0.6}, "Cu_atom_farthest_off_a_site": {"height_A": -0.05, "neighbours_A": {"C": [2.04, 2.13, 2.45], "Cu": [2.28, 2.29, 2.37]}, "next_atom_beyond_those_A": 2.62, "Voronoi_volume_A3": 13.7, "from_the_nearest_Cu_site_A": 2.07}, "P_to_that_A": 4.33, "host_atoms_well_off_their_sites": 1, "over_the_lowest_form_eV": {"r²SCAN+rVV10": 0.05}}, {"form": "C", "P": {"height_A": -1.78, "neighbours_A": {"Cu": [2.15, 2.28, 2.29, 2.36, 2.36, 2.47, 2.49, 2.65]}, "next_atom_beyond_those_A": 2.95, "Voronoi_volume_A3": 11.9, "from_the_nearest_Cu_site_A": 0.42, "Bader_charge_e": -0.54}, "Cu_atom_farthest_off_a_site": {"height_A": -0.19, "neighbours_A": {"C": [2.12, 2.12], "P": [2.15], "Cu": [2.34, 2.38]}, "next_atom_beyond_those_A": 2.71, "Voronoi_volume_A3": 13.4, "from_the_nearest_Cu_site_A": 1.79}, "P_to_that_A": 2.15, "host_atoms_well_off_their_sites": 1, "over_the_lowest_form_eV": {"r²SCAN+rVV10": 0.1}}, {"form": "D", "P": {"height_A": -1.79, "neighbours_A": {"Cu": [2.16, 2.29, 2.33, 2.36, 2.39, 2.44, 2.57, 2.58, 2.74]}, "next_atom_beyond_those_A": 3.02, "Voronoi_volume_A3": 11.9, "from_the_nearest_Cu_site_A": 0.37, "Bader_charge_e": -0.54}, "Cu_atom_farthest_off_a_site": {"height_A": -0.17, "neighbours_A": {"C": [2.07, 2.2, 2.51], "P": [2.16], "Cu": [2.3, 2.48]}, "next_atom_beyond_those_A": 2.71, "Voronoi_volume_A3": 13.4, "from_the_nearest_Cu_site_A": 1.83}, "P_to_that_A": 2.16, "host_atoms_well_off_their_sites": 1, "over_the_lowest_form_eV": {"r²SCAN+rVV10": 0.13}}], "lowest_form_over_the_lowest_state_of_P_here_eV": {"r²SCAN+rVV10": 0.97, "rev-vdW-DF2": 0.87, "RPBE+D4": 1.29}, "main_hops": [{"hop": 1, "between_forms": ["one that isn't listed", "C"], "atoms_that_move_A": [["P", 2.34], ["Cu", 1.9], ["Cu", 1.85]], "P_at_the_top": {"height_A": -1.79, "neighbours_A": {"Cu": [2.18, 2.18, 2.2, 2.23, 2.28, 2.55, 2.56]}, "next_atom_beyond_those_A": 3.19, "Voronoi_volume_A3": 11.5, "Bader_charge_e": -0.47}, "top_over_the_lowest_form_eV": {"r²SCAN+rVV10": 0.78}}, {"hop": 2, "between_forms": ["one that isn't listed", "one that isn't listed"], "atoms_that_move_A": [["P", 2.15], ["Cu", 1.87], ["Cu", 1.79]], "P_at_the_top": {"height_A": -1.79, "neighbours_A": {"Cu": [2.18, 2.18, 2.19, 2.24, 2.3, 2.54, 2.56]}, "next_atom_beyond_those_A": 3.14, "Voronoi_volume_A3": 11.5, "Bader_charge_e": -0.47}, "top_over_the_lowest_form_eV": {"r²SCAN+rVV10": 0.79}}, {"hop": 3, "between_forms": ["one that isn't listed", "one that isn't listed"], "atoms_that_move_A": [["P", 1.98], ["Cu", 1.84], ["Cu", 1.84]], "P_at_the_top": {"height_A": -1.78, "neighbours_A": {"Cu": [2.18, 2.18, 2.2, 2.23, 2.28, 2.57, 2.58]}, "next_atom_beyond_those_A": 3.21, "Voronoi_volume_A3": 11.6, "Bader_charge_e": -0.47}, "top_over_the_lowest_form_eV": {"r²SCAN+rVV10": 0.8}}, {"hop": 4, "between_forms": ["C", "D"], "atoms_that_move_A": [["P", 2.03], ["Cu", 1.79], ["Cu", 1.79]], "P_at_the_top": {"height_A": -1.79, "neighbours_A": {"Cu": [2.18, 2.18, 2.21, 2.23, 2.28, 2.55, 2.57]}, "next_atom_beyond_those_A": 3.2, "Voronoi_volume_A3": 11.6, "Bader_charge_e": -0.47}, "top_over_its_two_ends_eV": {"r²SCAN+rVV10": [0.7, 0.68]}, "top_over_the_lowest_form_eV": {"r²SCAN+rVV10": 0.81}}], "lowest_route_along_[-101]": {"hops_in_a_repeat": 10, "repeat_A": {"[-101]": 7.55, "[1-21]": 4.36}, "highest_hop": 4, "migration_barrier_eV": {"r²SCAN+rVV10": 0.81, "rev-vdW-DF2": 0.62, "RPBE+D4": 0.54}}, "lowest_route_along_[1-21]": {"hops_in_a_repeat": 10, "repeat_A": {"[-101]": 7.55, "[1-21]": 4.36}, "highest_hop": 4, "migration_barrier_eV": {"r²SCAN+rVV10": 0.81, "rev-vdW-DF2": 0.62, "RPBE+D4": 0.54}}}], "result": {"in the perfect crystal": {"carried_in_r²SCAN+rVV10_by": "P in place of Cu, with one Cu vacancy", "activation_energy_eV": {"r²SCAN+rVV10": 1.62, "rev-vdW-DF2": 1.45, "RPBE+D4": 2.12}}, "along [-101]": {"carried_in_r²SCAN+rVV10_by": "P in place of Cu, with one Cu vacancy", "activation_energy_eV": {"r²SCAN+rVV10": 1.49, "rev-vdW-DF2": 1.26, "RPBE+D4": 1.75}}, "along [1-21]": {"carried_in_r²SCAN+rVV10_by": "P in place of Cu, with one Cu vacancy", "activation_energy_eV": {"r²SCAN+rVV10": 1.49, "rev-vdW-DF2": 1.26, "RPBE+D4": 1.75}}, "segregation_energy_eV_negative_if_bound": {"r²SCAN+rVV10": -1.0, "rev-vdW-DF2": -0.81, "RPBE+D4": -0.87}, "easiest_top_over_the_lowest_state_in_the_perfect_crystal_eV": {"r²SCAN+rVV10": 0.48, "rev-vdW-DF2": 0.45, "RPBE+D4": 0.88}, "easiest_direction_less_the_perfect_crystal_eV": {"r²SCAN+rVV10": -0.14, "rev-vdW-DF2": -0.18, "RPBE+D4": -0.36}, "agreement": "The methods agree on the sign. In r²SCAN+rVV10, rev-vdW-DF2 and RPBE+D4 the activation energy is lower along the interface. They span 0.22 eV, or 61% of the largest.", "with_the_segregation_energy_counted": {"about": "That difference plus the segregation energy is the change in the activation energy of the flux of P, while it's dilute and in equilibrium with the perfect crystal. A strongly bound one soon fills its sites, and then gains less.", "easiest_direction_less_the_perfect_crystal_eV": {"r²SCAN+rVV10": -1.14, "rev-vdW-DF2": -1.0, "RPBE+D4": -1.24}, "agreement": "The methods agree on the sign. In r²SCAN+rVV10, rev-vdW-DF2 and RPBE+D4 that flux has a lower activation energy along the interface. They span 0.24 eV, or 19% of the largest."}, "log10_rates": {"about": "The common logarithm of (kT/h) exp(−E/kT), per second, with that activation energy as E. The prefactor is assumed, and entropies and correlation are left out, so it may be off by a few powers of ten.", "at_100_C": {"easiest direction": {"r²SCAN+rVV10": -7.2, "rev-vdW-DF2": -4.1, "RPBE+D4": -10.7, "spread": 6.6}, "perfect crystal": {"r²SCAN+rVV10": -9.0, "rev-vdW-DF2": -6.7, "RPBE+D4": -15.7, "spread": 9.0}}, "at_400_C": {"easiest direction": {"r²SCAN+rVV10": 2.0, "rev-vdW-DF2": 3.7, "RPBE+D4": 0.0, "spread": 3.7}, "perfect crystal": {"r²SCAN+rVV10": 1.0, "rev-vdW-DF2": 2.3, "RPBE+D4": -2.7, "spread": 5.0}}}}, "structures": {"of": "P in place of Cu, with one Cu vacancy, at the interface, relaxed in r²SCAN+rVV10", "cell_A": [[7.5521, 4.3602, 0.0], [-7.5521, 4.3602, 0.0], [0.0, 0.0, 22.0995]], "interface_at_z_A": 11.05, "symbols": "C C C C C C C C C C C C C C C C C C C C C C C C C C Cu Cu Cu Cu Cu Cu Cu Cu Cu Cu Cu Cu C C C C C C C C C C C C C C C C C C C C C C C C C C Cu Cu Cu Cu Cu Cu Cu Cu Cu Cu Cu Cu Cu Cu Cu Cu Cu Cu Cu Cu Cu Cu Cu Cu Cu Cu Cu Cu Cu Cu Cu Cu Cu Cu Cu Cu Cu Cu Cu Cu Cu Cu Cu Cu Cu Cu Cu Cu Cu Cu Cu Cu Cu Cu Cu Cu Cu Cu Cu Cu Cu Cu Cu Cu Cu Cu Cu Cu Cu Cu P", "lowest_form_A": [[5.22, 5.0, 16.0], [4.83, 3.66, 16.0], [2.9, 5.67, 15.99], [2.51, 4.33, 15.99], [3.48, 3.32, 15.99], [3.09, 1.98, 15.99], [0.57, 6.34, 15.98], [0.19, 5.0, 15.98], [1.15, 3.99, 15.98], [0.77, 2.65, 15.99], [1.73, 1.64, 15.99], [1.35, 0.3, 15.99], [5.8, 2.65, 15.99], [5.41, 1.31, 15.99], [6.38, 0.3, 15.98], [6.0, -1.04, 15.99], [6.96, -2.05, 15.99], [6.58, -3.39, 16.0], [7.54, 4.33, 15.99], [7.16, 2.98, 15.99], [4.06, 0.97, 15.99], [3.67, -0.37, 15.99], [4.64, -1.38, 15.99], [4.25, 6.0, 16.0], [2.32, -0.7, 15.99], [1.93, 6.67, 15.99], [3.96, 5.72, 19.25], [2.7, -0.82, 19.25], [0.18, 7.9, 19.25], [6.48, -3.0, 19.25], [5.22, -0.82, 19.25], [1.45, 1.36, 19.25], [0.19, 3.54, 19.26], [6.48, 1.36, 19.26], [3.96, 1.36, 19.25], [2.7, 3.54, 19.25], [1.44, 5.73, 19.26], [5.22, 3.54, 19.25], [5.23, 5.0, 12.66], [3.87, 4.67, 12.68], [2.9, 5.67, 12.69], [1.55, 5.34, 12.7], [3.48, 3.33, 12.69], [2.13, 2.99, 12.7], [0.58, 6.34, 12.68], [6.78, 1.65, 12.69], [1.16, 4.0, 12.71], [7.36, -0.7, 12.7], [1.74, 1.65, 12.67], [0.38, 1.31, 12.66], [5.81, 2.66, 12.67], [4.45, 2.32, 12.68], [6.39, 0.31, 12.7], [5.03, -0.03, 12.68], [6.97, -2.04, 12.68], [5.61, -2.38, 12.66], [7.55, 4.33, 12.65], [6.19, 4.0, 12.65], [4.06, 0.98, 12.68], [2.71, 0.64, 12.67], [4.64, -1.37, 12.67], [3.29, -1.7, 12.68], [2.32, -0.7, 12.67], [0.97, 7.69, 12.66], [5.22, 5.0, 21.29], [3.96, -1.54, 21.28], [1.44, 7.18, 21.29], [0.18, 0.64, 21.29], [6.48, -1.54, 21.29], [2.7, 0.64, 21.29], [1.44, 2.82, 21.29], [0.18, 5.0, 21.29], [5.22, 0.64, 21.29], [3.96, 2.82, 21.29], [2.7, 5.0, 21.29], [6.48, 2.82, 21.29], [6.48, 4.27, 1.24], [5.22, -2.27, 1.24], [2.71, 6.45, 1.23], [1.44, -0.09, 1.24], [0.19, 2.09, 1.24], [3.96, -0.09, 1.24], [2.7, 2.09, 1.24], [1.45, 4.27, 1.23], [6.48, -0.09, 1.23], [5.22, 2.09, 1.24], [3.96, 4.27, 1.24], [0.19, 6.46, 1.24], [0.19, 7.91, 3.31], [6.48, -3.0, 3.3], [3.96, 5.72, 3.3], [2.71, -0.82, 3.29], [1.44, 1.36, 3.3], [5.22, -0.82, 3.29], [3.96, 1.36, 3.3], [2.7, 3.54, 3.29], [0.19, 3.54, 3.28], [6.48, 1.37, 3.28], [5.22, 3.54, 3.3], [1.45, 5.73, 3.28], [1.45, 7.18, 5.35], [0.18, 0.65, 5.39], [5.22, 4.99, 5.36], [3.96, -1.55, 5.34], [2.7, 0.63, 5.36], [6.48, -1.55, 5.34], [5.22, 0.64, 5.34], [3.95, 2.81, 5.35], [1.44, 2.81, 5.34], [0.18, 5.01, 5.32], [6.47, 2.82, 5.35], [2.7, 4.99, 5.34], [2.7, 6.45, 7.39], [1.44, -0.07, 7.42], [6.48, 4.3, 7.45], [5.22, -2.29, 7.39], [3.99, -0.11, 7.4], [0.15, 2.1, 7.46], [6.5, -0.09, 7.36], [5.23, 2.08, 7.4], [2.7, 2.07, 7.39], [1.44, 4.27, 7.36], [0.18, 6.47, 7.38], [3.96, 4.26, 7.4], [3.96, 5.71, 9.38], [2.72, -0.82, 9.43], [0.2, 7.88, 9.41], [5.31, -0.86, 9.41], [1.41, 1.4, 9.45], [6.5, 1.34, 9.44], [3.96, 1.33, 9.43], [2.7, 3.53, 9.44], [1.44, 5.7, 9.43], [5.21, 3.5, 9.4], [0.25, 3.62, 9.39]], "top_of_the_easiest_route_A": [[5.22, 5.0, 16.0], [4.83, 3.66, 16.0], [2.9, 5.67, 15.99], [2.51, 4.33, 15.99], [3.48, 3.32, 15.99], [3.09, 1.98, 15.99], [0.57, 6.34, 15.98], [0.19, 5.0, 15.98], [1.15, 3.99, 15.98], [0.77, 2.65, 15.99], [1.73, 1.64, 15.99], [1.35, 0.3, 15.99], [5.8, 2.65, 15.99], [5.41, 1.31, 15.99], [6.38, 0.3, 15.98], [6.0, -1.04, 15.99], [6.96, -2.05, 15.99], [6.58, -3.39, 16.0], [7.54, 4.33, 15.99], [7.16, 2.98, 15.99], [4.06, 0.97, 15.99], [3.67, -0.37, 15.99], [4.64, -1.38, 15.99], [4.25, 6.0, 16.0], [2.32, -0.7, 15.99], [1.93, 6.67, 15.99], [3.96, 5.72, 19.25], [2.7, -0.82, 19.25], [0.18, 7.9, 19.25], [6.48, -3.0, 19.25], [5.22, -0.82, 19.25], [1.45, 1.36, 19.25], [0.19, 3.54, 19.26], [6.48, 1.36, 19.26], [3.96, 1.36, 19.25], [2.7, 3.54, 19.25], [1.44, 5.73, 19.26], [5.22, 3.54, 19.25], [5.22, 5.0, 12.69], [3.87, 4.66, 12.69], [2.9, 5.67, 12.7], [1.54, 5.33, 12.69], [3.48, 3.32, 12.68], [2.12, 2.98, 12.67], [0.57, 6.34, 12.69], [6.77, 1.64, 12.69], [1.16, 3.99, 12.68], [7.35, -0.7, 12.69], [1.74, 1.64, 12.66], [0.38, 1.31, 12.67], [5.8, 2.65, 12.68], [4.45, 2.31, 12.67], [6.38, 0.3, 12.69], [5.03, -0.03, 12.69], [6.97, -2.05, 12.68], [5.61, -2.38, 12.69], [7.55, 4.33, 12.68], [6.19, 3.99, 12.68], [4.06, 0.97, 12.67], [2.71, 0.64, 12.67], [4.64, -1.38, 12.7], [3.29, -1.71, 12.7], [2.32, -0.7, 12.68], [0.96, 7.68, 12.68], [5.22, 4.99, 21.28], [3.96, -1.55, 21.28], [1.44, 7.18, 21.29], [0.18, 0.64, 21.29], [6.48, -1.55, 21.29], [2.7, 0.64, 21.28], [1.44, 2.82, 21.29], [0.18, 5.0, 21.29], [5.22, 0.63, 21.29], [3.96, 2.81, 21.29], [2.7, 5.0, 21.29], [6.48, 2.81, 21.29], [6.48, 4.26, 1.23], [5.22, -2.28, 1.23], [2.7, 6.45, 1.24], [1.44, -0.09, 1.24], [0.18, 2.09, 1.23], [3.96, -0.09, 1.23], [2.7, 2.09, 1.24], [1.45, 4.27, 1.24], [6.48, -0.09, 1.23], [5.22, 2.09, 1.23], [3.96, 4.27, 1.24], [0.19, 6.45, 1.24], [0.19, 7.9, 3.3], [6.48, -3.01, 3.28], [3.96, 5.72, 3.3], [2.7, -0.82, 3.3], [1.44, 1.36, 3.3], [5.21, -0.82, 3.27], [3.95, 1.36, 3.28], [2.7, 3.54, 3.3], [0.19, 3.54, 3.28], [6.48, 1.36, 3.28], [5.22, 3.53, 3.3], [1.45, 5.72, 3.3], [1.43, 7.17, 5.38], [0.18, 0.64, 5.35], [5.21, 4.98, 5.34], [3.95, -1.55, 5.34], [2.69, 0.63, 5.34], [6.47, -1.56, 5.31], [5.2, 0.63, 5.31], [3.96, 2.8, 5.35], [1.44, 2.82, 5.36], [0.19, 5.0, 5.33], [6.48, 2.8, 5.36], [2.69, 4.99, 5.38], [2.71, 6.45, 7.41], [1.44, -0.1, 7.4], [6.49, 4.26, 7.39], [5.23, -2.28, 7.36], [3.97, -0.08, 7.36], [0.19, 2.1, 7.4], [6.46, -0.11, 7.28], [5.23, 2.09, 7.4], [2.7, 2.09, 7.4], [1.4, 4.25, 7.48], [0.15, 6.42, 7.48], [3.95, 4.26, 7.4], [4.05, 5.78, 9.42], [2.8, -0.78, 9.43], [0.23, 7.93, 9.44], [6.53, -3.0, 9.4], [5.31, -0.77, 9.4], [1.49, 1.36, 9.41], [3.99, 1.4, 9.41], [2.76, 3.56, 9.44], [1.61, 5.82, 9.52], [5.25, 3.58, 9.41], [-0.27, 4.73, 9.32]]}, "notes_on_the_results": {"doubts": ["For P as an interstitial, or on a site beside an interstitial Cu atom, at the interface: in RPBE+D4, the program warns that its dispersion energy at its highest point along [-101] may not compare with other structures'.", "For P as an interstitial, or on a site beside an interstitial Cu atom, at the interface: in RPBE+D4, the program warns that its dispersion energy at its highest point along [1-21] may not compare with other structures'."]}, "run_times": ["r²SCAN+rVV10 stresses of the perfect crystal, for its lattice, in the DFT code (1 atoms): 5 s on 16 vCPUs (AMD EPYC).", "search for forms and paths on the learned potential PET-MAD, 24 runs (107 to 137 atoms): 2 to 2,774 s each on 8 vCPUs (AMD EPYC, Intel Xeon).", "search for forms and paths on the learned potential PET-MAD, 2 runs (135 to 137 atoms): 1,492 to 4,747 s each on 16 vCPUs (AMD EPYC, Intel Xeon).", "force constants on the learned potential PET-MAD, from which DFT's optimiser starts, 16 runs (135 to 137 atoms): 58 to 424 s each on 8 vCPUs (AMD EPYC, Intel Xeon).", "r²SCAN+rVV10 relaxations of forms, paths and saddles in the DFT code, 25 runs (135 to 137 atoms): 10 to 278 s each on one H100.", "r²SCAN+rVV10 single point, with a search for lower electronic states, in the DFT code, 18 runs (107 to 137 atoms): 33 to 52 s each on one H100.", "rev-vdW-DF2 stresses of the perfect crystal, for its lattice, in the DFT code (1 atoms): 6 s on 16 vCPUs (AMD EPYC).", "rev-vdW-DF2 single point, with a search for lower electronic states, in the DFT code, 9 runs (135 to 137 atoms): 22 to 28 s each on one H100.", "RPBE+D4 stresses of the perfect crystal, for its lattice, in the DFT code (1 atoms): 6 s on 16 vCPUs (AMD EPYC).", "RPBE+D4 single point, with a search for lower electronic states, in the DFT code, 9 runs (135 to 137 atoms): 20 to 29 s each on one H100.", "r²SCAN+rVV10 single point, with a search for lower electronic states, in the DFT code, 2 runs (108 to 136 atoms): 32 to 34 s each on one H200.", "rev-vdW-DF2 single point, with a search for lower electronic states, in the DFT code (136 atoms): 27 s on one H200.", "RPBE+D4 single point, with a search for lower electronic states, in the DFT code (136 atoms): 23 s on one H200.", "r²SCAN+rVV10 relaxations of forms, paths and saddles in the DFT code, 4 runs (107 to 108 atoms): 221 to 424 s each on 8 vCPUs (AMD EPYC 9755).", "rev-vdW-DF2 single point, with a search for lower electronic states, in the DFT code, 5 runs (107 to 108 atoms): 473 to 920 s each on 8 vCPUs (AMD EPYC, AMD EPYC 9755).", "RPBE+D4 single point, with a search for lower electronic states, in the DFT code, 5 runs (107 to 108 atoms): 356 to 861 s each on 8 vCPUs (AMD EPYC, AMD EPYC 9755)."]}